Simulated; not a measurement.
{"formula": "K5NpF9", "space_group": "Cmc2_1", "property": "Bader charges", "method": {"name": "r²SCAN+U (U = 1 eV on Np), with Bader's analysis of the density", "program": "our DFT code", "known_error": "In our tests on over 100 crystals, our DFT code's and VASP's mean charges of an element differed by 0.01 e in the median, and by about 0.3 e at most, in perchlorates, where our DFT code's match a calculation with all the electrons."}, "notes": ["Sites are numbered by element in the order of the structure's list, and are given only where an element's atoms differ by 0.05 e or more.", "A Bader charge is not an oxidation state: in a salt it's usually smaller, and in an alloy it also counts how the atoms share the space.", "Our own script averages the atoms' charges, and gives any maximum of the density on a bond between two like atoms of a non-metal or metalloid to those atoms.", "The values leave out spin–orbit coupling.", "The remaining notes are on the crystal's structure and ground state.", "The ground state's moments on neptunium are the spins alone, without the orbital moments that spin–orbit coupling brings. The real moments on neptunium, and their order, may be quite different, or they may vanish.", "With spin–orbit coupling a gap in r²SCAN+U is usually too narrow, so it needn't be nearer the real one than the gap without.", "r²SCAN+U can choose the wrong magnetic order, or give one to a crystal that really has none."], "caution": "The crystal's structure or ground state is in some doubt; see the notes after the results.", "structure": {"cell": {"a": 7.831, "b": 12.66, "c": 10.398}, "sites": [["K", "4a", 0, 0.0796, 0], ["K", "8b", 0.2404, 0.1418, 0.3422], ["K", "8b", 0.2509, 0.3973, 0.1906], ["Np", "4a", 0, 0.3404, 0.541], ["F", "4a", 0, 0.0207, 0.2511], ["F", "4a", 0, 0.1528, 0.5143], ["F", "4a", 0, 0.2514, 0.7436], ["F", "4a", 0, 0.303, 0.331], ["F", "4a", 0, 0.4562, 0.7029], ["F", "8b", 0.18, 0.4678, 0.4708], ["F", "8b", 0.2296, 0.2208, 0.0662]], "relaxed_in": "r²SCAN+U (U = 1 eV on Np)", "starting_structure": "a guess, made by putting other elements into another crystal's structure, and relaxing or resizing it with learned potentials"}, "values": {"mean_charges_e": {"K": 0.89, "Np": 2.82, "F": -0.81}, "charges_of_unlike_sites_e": {"F1": -0.87, "F2": -0.82, "F3": -0.82, "F4": -0.79, "F5": -0.78, "F6": -0.79, "F7": -0.8}, "mean_basin_volumes_Å3": {"K": 18.9, "Np": 15.2, "F": 15.9}}, "ground_state": {"method": "r²SCAN+U", "program": "our DFT code", "energy_above_hull_meV_per_atom": 0, "magnetic_order": "ferromagnetic", "kind_of_order_is_decided_in_this_method": false}, "notes_on_the_results": {"notes": ["The remaining notes are on the crystal's structure and ground state.", "The magnetic order is undecided, since the lowest states are too close to rank with confidence."]}, "run_times": {"this_property": ["Our DFT code, r²SCAN+U single point with Bader charges (30 atoms, 96 k-points, spin-polarised): 2.5 min on 16 vCPUs (Intel Xeon)."]}}